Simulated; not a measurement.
{"material": "amorphous SiO₂/largely crystalline HfO₂ with an oxide layer of 75% Tl and 25% Al", "family": "dipole layers between amorphous silica and largely crystalline hafnia", "design": {"dopant": "Al", "codopant": "Tl", "share": 75}, "added_cations_1e14_per_cm2": {"Al": 1.81, "Tl": 5.44}, "method": "Learned potentials made this structure. NEP89 quenched the two films, and PET-MAD relaxed them, and then, with every mass set to 25 u, melted the middle of the stack at 5000 K, held it at 3200 K for 4.5 ps, cooled it to 1400 K in 9 ps and then to 100 K, and relaxed it. r²SCAN at 500 eV (PAW, Γ point, dipole correction) then relaxed it for up to 12 steps, towards 0.12 eV/Å. Atoms tagged 0 stayed where the potentials put them, and those tagged 2 moved as one body. The undoped stacks' and crystalline oxides' values were calculated beforehand in the DFT code, with the same PAW files. A threshold shift is the vacuum step of a blank, which is the same stack with a layer of HfO₂, less this stack's.", "check_against_measurements": "This method missed its check: for six elements, differences between mean shifts were 0.32 V off, where 0.25 was allowed and predicting no change gives 0.44. That supports a large change's direction, and not its size. The other quantities are unchecked. Measured with Al alone, in other stacks: +40 mV for each 10¹⁴/cm² (Suarez-Segovia et al., IEEE Electron Device Letters), and +0.12 V for 0.56 nm of its oxide (Zheng et al., IEEE Transactions on Electron Devices, 2022). No measured shift was compared for Tl.", "limits": "There is no silicon channel, gate metal or fixed charge, and the layer was put at the interface by hand. The potentials have no explicit long-range electrostatics. PET-MAD's energies favour large dipoles more than r²SCAN's do, so it probably exaggerates differences between layers. The slab's free faces can set its gap. The melt's height is fixed by an assumed volume for each oxide, which the added thickness mostly repeats.", "note": "This is one small glass. Its step scatters from glass to glass by 0.6 to 1.2 V, depending on the layer, so only the mean of many is a prediction. A state's shares are as the DFT code divides it among the atoms, and another division would give other shares.", "zero_of_the_shifts": "The blank only adds HfO₂ to HfO₂, which should shift nothing, yet its vacuum step lies 0.26 ± 0.05 V from that of the stack with no layer, for an unknown cause. So the zero of these shifts is unsure by about that much, and those from the blank were mostly more negative than the measured ones.", "threshold_shift_of_all_cells_V": {"mean": -1.077, "standard_error": 0.091, "cells": 123, "mean_from_the_stack_with_no_layer": -0.815}, "r2SCAN": {"vacuum_step_hafnia_less_silica_eV": -0.76, "slab_gap_eV": 3.258, "highest_filled_state_shares": {"O": 0.64, "Si": 0.02, "Hf": 0.02, "Tl": 0.32, "Al": 0.0}, "lowest_empty_state_shares": {"O": 0.27, "Si": 0.01, "Hf": 0.07, "Tl": 0.65, "Al": 0.0}, "threshold_shift_V": -0.857, "largest_force_left_eV_per_angstrom": 0.115, "dopants": {"Al": {"effective_coordination_number": 3.99, "oxygen_bond_angstrom": 1.751, "share_of_its_oxygens_on_Si": 0.38, "share_of_its_oxygens_on_Hf": 0.62}, "Tl": {"effective_coordination_number": 3.08, "oxygen_bond_angstrom": 2.545, "share_of_its_oxygens_on_Si": 0.67, "share_of_its_oxygens_on_Hf": 0.39}}, "Si_O_Si_bridges": 44, "oxygens_on_one_Si": 8, "O_O_bonds": 0}, "structure_from_the_learned_potentials": {"cell_angstrom": [10.5, 10.5, 29.0], "elements": "O O O O Si O Si O O O O O Si O O Si Si Si O Si Si O O O Si O Si O O Si O O O Si O O O O O Si Si O O Si O O O O O Si Si O O O O O O Si Si O Si O O O Si Si O O Si O O Si O O Hf Hf O O O O O O O O O Hf Hf O Hf O Hf Hf Hf Hf O O Hf O Hf O O O O O O O O Hf Hf O Hf Hf Hf O O O Hf O O O O O O Hf O Hf O O O O O O Hf Hf O O O Hf O O O O Hf Hf O Tl Tl Al Tl Tl Tl O O O Tl O Al O", "tags": "10110000110111101011100100001110110111110001000101110100000011100101001011211212112221121211122221221211121222221122222121121111121221211112221211111111111111", "positions_angstrom": [[4.247, 8.673, 9.488], [8.443, 6.073, 7.841], [6.217, 5.234, 12.416], [5.041, 9.454, 11.843], [9.724, 2.888, 8.323], [2.887, 0.908, 8.027], [4.263, 3.494, 6.995], [10.034, 6.24, 5.831], [0.402, 9.493, 10.24], [0.603, 10.035, 12.87], [4.219, 4.968, 6.328], [10.11, 6.536, 10.14], [3.534, 1.722, 9.26], [4.488, 6.329, 10.802], [1.468, 4.89, 11.379], [7.697, 0.242, 5.852], [3.575, 2.425, 12.031], [8.454, 5.959, 6.208], [7.938, 3.218, 11.778], [1.212, 3.918, 12.667], [4.613, 5.316, 12.069], [3.634, 6.554, 8.19], [2.22, 6.694, 6.026], [9.145, 0.743, 11.725], [1.938, 1.7, 6.941], [7.77, 4.581, 5.618], [6.352, 8.117, 6.112], [4.83, 7.526, 5.968], [7.788, 5.287, 10.197], [5.155, 9.755, 10.31], [10.389, 3.057, 12.254], [3.028, 2.708, 6.239], [8.895, 8.724, 8.848], [9.088, 5.642, 9.264], [8.655, 2.882, 7.135], [9.304, 2.138, 9.71], [3.721, 5.74, 13.388], [4.276, 3.834, 11.546], [2.766, 1.964, 10.638], [9.268, 2.299, 11.363], [7.491, 9.409, 8.495], [9.236, 10.458, 5.409], [0.541, 7.594, 7.926], [10.06, 9.818, 11.675], [6.641, 9.567, 5.38], [3.904, 3.24, 8.587], [10.012, 4.357, 8.957], [6.724, 9.782, 9.839], [6.643, 8.289, 7.695], [3.663, 7.179, 9.687], [7.672, 4.878, 11.784], [0.65, 7.135, 12.415], [7.672, 0.173, 7.486], [8.935, 8.687, 11.897], [0.144, 10.117, 7.694], [0.609, 8.67, 5.525], [5.844, 3.1, 6.824], [0.024, 8.908, 8.774], [0.727, 7.261, 6.326], [7.322, 1.73, 5.3], [0.994, 6.422, 11.046], [2.332, 2.813, 12.984], [2.141, 7.189, 10.217], [1.306, 0.767, 5.769], [0.179, 10.134, 6.063], [2.604, 5.662, 14.646], [0.671, 2.4, 7.742], [8.766, 5.644, 12.63], [3.73, 6.478, 6.592], [7.495, 7.1, 5.566], [4.776, 0.766, 9.686], [7.357, 3.101, 6.207], [5.587, 6.745, 17.77], [10.02, 8.927, 16.494], [7.468, 7.156, 23.272], [1.132, 3.692, 19.644], [10.334, 1.944, 20.129], [8.616, 1.907, 23.7], [0.007, 0.396, 18.153], [8.942, 3.658, 21.887], [5.045, 1.87, 20.05], [7.596, 8.931, 19.774], [3.366, 5.403, 23.697], [0.968, 3.654, 21.694], [0.929, 8.906, 23.652], [1.313, 0.188, 19.593], [9.084, 1.95, 18.515], [8.617, 8.905, 23.7], [6.414, 3.739, 19.514], [6.217, 3.659, 21.687], [0.016, 7.135, 15.846], [4.077, 1.718, 18.358], [1.392, 7.095, 19.57], [7.468, 3.656, 23.273], [3.372, 8.91, 23.696], [6.176, 8.908, 23.641], [4.808, 8.909, 22.166], [2.391, 5.194, 19.233], [10.06, 8.907, 22.178], [3.371, 1.907, 23.696], [8.042, 0.238, 18.024], [3.688, 3.656, 21.879], [9.337, 5.506, 16.246], [0.262, 6.863, 17.958], [9.206, 7.581, 14.453], [3.692, 7.157, 21.887], [2.925, 10.444, 18.239], [4.807, 1.908, 22.166], [7.471, 0.155, 23.273], [0.927, 1.908, 23.654], [10.059, 1.908, 22.179], [2.221, 3.655, 23.276], [6.563, 0.146, 19.536], [7.869, 3.613, 17.947], [8.94, 7.16, 21.881], [6.171, 5.407, 23.644], [2.221, 7.156, 23.277], [6.218, 7.155, 21.685], [0.97, 7.159, 21.693], [5.084, 5.417, 19.967], [3.691, 0.159, 21.88], [10.388, 5.424, 20.048], [3.047, 7.408, 18.244], [2.226, 0.156, 23.278], [10.376, 8.872, 19.936], [6.573, 7.136, 19.487], [8.173, 7.24, 18.06], [7.573, 1.962, 19.869], [2.33, 2.086, 19.394], [0.924, 5.411, 23.645], [2.305, 8.9, 20.094], [8.614, 5.409, 23.696], [4.805, 5.406, 22.168], [4.0, 5.579, 17.922], [6.175, 1.909, 23.64], [5.437, 0.41, 17.911], [7.634, 5.381, 19.738], [9.145, 5.374, 18.269], [5.075, 8.895, 19.882], [8.944, 0.156, 21.887], [0.97, 0.156, 21.697], [6.219, 0.156, 21.687], [9.189, 9.065, 18.312], [10.055, 5.41, 22.172], [3.339, 5.165, 16.019], [6.503, 2.658, 9.617], [8.314, 3.771, 15.078], [9.438, 7.28, 12.783], [2.883, 9.403, 13.441], [6.905, 7.304, 15.469], [9.978, 0.345, 14.86], [1.291, 4.772, 14.068], [4.582, 1.473, 12.736], [4.865, 3.595, 18.018], [6.353, 0.125, 13.381], [10.412, 3.583, 18.088], [3.609, 8.941, 18.904], [1.862, 7.046, 15.058]]}, "structure_after_r2SCAN": {"cell_angstrom": [10.5, 10.5, 29.0], "elements": "O O O O Si O Si O O O O O Si O O Si Si Si O Si Si O O O Si O Si O O Si O O O Si O O O O O Si Si O O Si O O O O O Si Si O O O O O O Si Si O Si O O O Si Si O O Si O O Si O O Hf Hf O O O O O O O O O Hf Hf O Hf O Hf Hf Hf Hf O O Hf O Hf O O O O O O O O Hf Hf O Hf Hf Hf O O O Hf O O O O O O Hf O Hf O O O O O O Hf Hf O O O Hf O O O O Hf Hf O Tl Tl Al Tl Tl Tl O O O Tl O Al O", "tags": "10110000110111101011100100001110110111110001000101110100000011100101001011211212112221121211122221221211121222221122222121121111121221211112221211111111111111", "positions_angstrom": [[4.236, 8.736, 9.422], [8.443, 6.073, 7.841], [6.27, 5.202, 12.366], [4.936, 9.562, 11.805], [9.724, 2.888, 8.323], [2.887, 0.908, 8.027], [4.263, 3.494, 6.995], [10.034, 6.24, 5.831], [0.431, 9.504, 10.225], [0.632, 10.004, 12.863], [4.219, 4.968, 6.328], [10.164, 6.541, 10.118], [3.575, 1.718, 9.228], [4.636, 6.46, 10.741], [1.5, 4.885, 11.355], [7.697, 0.242, 5.852], [3.733, 2.532, 11.932], [8.454, 5.959, 6.208], [8.065, 3.256, 11.774], [1.336, 3.904, 12.651], [4.698, 5.393, 11.96], [3.634, 6.554, 8.19], [2.22, 6.694, 6.026], [9.203, 0.756, 11.73], [1.938, 1.7, 6.941], [7.77, 4.581, 5.618], [6.352, 8.117, 6.112], [4.83, 7.526, 5.968], [7.828, 5.327, 10.2], [5.151, 9.793, 10.266], [10.528, 3.005, 12.256], [3.028, 2.708, 6.239], [8.898, 8.723, 8.844], [9.117, 5.66, 9.255], [8.655, 2.882, 7.135], [9.348, 2.13, 9.713], [3.816, 5.811, 13.271], [4.247, 3.98, 11.344], [2.863, 1.933, 10.638], [9.363, 2.307, 11.366], [7.491, 9.409, 8.495], [9.236, 10.458, 5.409], [0.541, 7.594, 7.926], [10.092, 9.827, 11.658], [6.641, 9.567, 5.38], [3.904, 3.24, 8.587], [10.012, 4.357, 8.957], [6.738, 9.75, 9.86], [6.643, 8.289, 7.695], [3.7, 7.232, 9.659], [7.747, 4.894, 11.776], [0.673, 7.133, 12.404], [7.672, 0.173, 7.486], [8.955, 8.703, 11.821], [0.144, 10.117, 7.694], [0.609, 8.67, 5.525], [5.844, 3.1, 6.824], [0.024, 8.908, 8.774], [0.727, 7.261, 6.326], [7.322, 1.73, 5.3], [1.036, 6.419, 11.039], [2.517, 2.841, 12.949], [2.202, 7.195, 10.245], [1.306, 0.767, 5.769], [0.179, 10.134, 6.063], [2.752, 5.702, 14.553], [0.671, 2.4, 7.742], [8.807, 5.686, 12.633], [3.73, 6.478, 6.592], [7.495, 7.1, 5.566], [4.852, 0.784, 9.568], [7.357, 3.101, 6.207], [5.844, 6.868, 17.563], [10.318, 9.039, 16.304], [7.764, 7.265, 23.047], [1.414, 3.798, 19.423], [10.631, 2.052, 19.907], [8.912, 2.015, 23.475], [0.289, 0.5, 17.945], [9.238, 3.766, 21.662], [5.326, 1.969, 19.812], [7.879, 9.053, 19.568], [3.661, 5.511, 23.472], [1.264, 3.762, 21.469], [1.225, 9.014, 23.427], [1.615, 0.309, 19.368], [9.368, 2.053, 18.308], [8.913, 9.013, 23.475], [6.695, 3.835, 19.296], [6.512, 3.767, 21.462], [0.163, 7.21, 15.659], [4.36, 1.84, 18.109], [1.654, 7.217, 19.347], [7.764, 3.765, 23.048], [3.667, 9.018, 23.471], [6.471, 9.016, 23.416], [5.103, 9.017, 21.942], [2.668, 5.31, 19.057], [10.355, 9.015, 21.953], [3.666, 2.015, 23.471], [8.32, 0.348, 17.809], [3.983, 3.765, 21.654], [9.534, 5.562, 16.052], [0.516, 6.941, 17.731], [9.241, 7.709, 14.388], [3.988, 7.266, 21.662], [3.221, 10.555, 18.025], [5.103, 2.017, 21.941], [7.767, 0.264, 23.048], [1.222, 2.017, 23.43], [10.355, 2.016, 21.954], [2.517, 3.764, 23.052], [6.833, 0.264, 19.304], [8.127, 3.706, 17.733], [9.236, 7.268, 21.656], [6.467, 5.516, 23.419], [2.517, 7.265, 23.052], [6.514, 7.264, 21.46], [1.266, 7.268, 21.468], [5.363, 5.527, 19.746], [3.987, 0.268, 21.655], [10.669, 5.528, 19.832], [3.309, 7.516, 18.04], [2.522, 0.265, 23.053], [10.662, 8.958, 19.712], [6.862, 7.255, 19.267], [8.449, 7.351, 17.854], [7.867, 2.071, 19.663], [2.62, 2.205, 19.154], [1.219, 5.519, 23.42], [2.589, 9.017, 19.879], [8.909, 5.518, 23.471], [5.1, 5.515, 21.944], [4.268, 5.683, 17.771], [6.471, 2.018, 23.415], [5.728, 0.544, 17.669], [7.906, 5.483, 19.522], [9.416, 5.472, 18.07], [5.356, 9.012, 19.65], [9.24, 0.265, 21.662], [1.265, 0.264, 21.472], [6.514, 0.264, 21.462], [9.459, 9.177, 18.112], [10.351, 5.518, 21.947], [3.536, 5.224, 15.893], [6.511, 2.713, 9.692], [8.302, 3.82, 15.063], [9.462, 7.325, 12.735], [2.878, 9.392, 13.498], [6.94, 7.341, 15.223], [10.05, 0.444, 14.824], [1.444, 4.775, 14.037], [4.95, 1.75, 12.519], [5.162, 3.714, 17.806], [6.398, 0.115, 13.343], [10.684, 3.684, 17.876], [3.883, 9.047, 18.684], [2.032, 7.108, 14.905]]}, "run_times": ["melt and quench of 2 cells with the learned potential PET-MAD, 64 runs (158 atoms): 2,006 to 5,754 s each on 4 vCPUs (AMD EPYC, Intel Xeon).", "r²SCAN relaxation, 123 runs (158 atoms): 98 to 1,261 s each on 16 vCPUs (AMD EPYC, Intel Xeon).", "HSE06 single point, 4 runs (158 atoms): 378 to 661 s each on 16 vCPUs (AMD EPYC, Intel Xeon)."]}